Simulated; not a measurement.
{"formula": "C6H14O", "space_group": "C2/m", "property": "relaxed structure and formation energy", "method": {"name": "r²SCAN+rVV10", "program": "dft", "known_error": "On molecular and organic crystals with hydrogen in our tests, none with a Hubbard U, it put 14 formation energies 0.1 eV per atom below their measured enthalpies, and made volumes 5% too small, on average. Its competing phases and elements may have used any of our builds. Put on one zero, their energies agreed within 0.13 meV per atom in nine of ten, but about one magnetic run in fifty ended in another state."}, "notes": ["The hull is built from a list of measured and predicted phases of these elements, in the same method. Most of those were relaxed by a learned potential and then loosely by DFT, which in a few left the potential's cell as it was.", "The formation energy leaves out zero-point energy, which matters with so much hydrogen.", "The cohesive energy is relative to free atoms, and not to free molecules.", "An organic compound can lie far above the hull and still keep, since its bonds change only over high barriers.", "The groups are judged by their atoms' distances, and leave out bonds to metals.", "A label such as C1 counts that element's sites, in the structure's order.", "The formation energy is relative to graphite, H₂ molecules and O₂ molecules.", "Our list of phases has no other structure of this formula, so none was compared.", "In a crystal of molecules, the gap in r²SCAN+rVV10 was typically 35 to 45% narrower than by G₀W₀ in our tests."], "structure": {"cell": {"a": 14.617, "b": 7.4, "c": 6.041, "beta": 101.94}, "sites": [["C", "4i", 0.0975, 0, 0.2558], ["C", "4i", 0.2029, 0, 0.3243], ["C", "4i", 0.3391, 0, 0.1487], ["C", "4i", 0.3516, 0, 0.9048], ["C", "8j", 0.1178, 0.3302, 0.7287], ["H", "4i", 0.0664, 0, 0.4053], ["H", "4i", 0.4256, 0, 0.8974], ["H", "8j", 0.0435, 0.3239, 0.7325], ["H", "8j", 0.073, 0.1192, 0.1545], ["H", "8j", 0.1229, 0.3312, 0.5508], ["H", "8j", 0.1519, 0.2091, 0.8105], ["H", "8j", 0.1813, 0.38, 0.1823], ["H", "8j", 0.2272, 0.1192, 0.4282], ["O", "4i", 0.2387, 0, 0.1237]], "relaxed_in": "r²SCAN+rVV10", "before_relaxation": {"source": "a measured one from the Crystallography Open Database", "space_group": "C2/m", "cell": {"a": 14.717, "b": 7.765, "c": 6.228, "beta": 101.01}, "sites": [["C", "4i", 0.0962, 0, 0.2661], ["C", "4i", 0.2033, 0, 0.3215], ["C", "4i", 0.3387, 0, 0.1454], ["C", "4i", 0.3546, 0, 0.909], ["C", "8j", 0.1178, 0.3347, 0.7431], ["H", "4i", 0.0681, 0, 0.4172], ["H", "4i", 0.4298, 0, 0.9053], ["H", "8j", 0.0444, 0.3271, 0.7514], ["H", "8j", 0.0712, 0.1122, 0.1703], ["H", "8j", 0.1234, 0.3352, 0.5743], ["H", "8j", 0.1531, 0.2201, 0.8186], ["H", "8j", 0.179, 0.3897, 0.1798], ["H", "8j", 0.2272, 0.1122, 0.4206], ["O", "4i", 0.2389, 0, 0.1237]]}}, "values": {"formation_energy_eV_per_atom": -0.258, "energy_above_hull_meV_per_atom": 78, "cohesive_energy_eV_per_atom": 4.15, "band_gap_eV": 5.62, "gap_is_direct": true, "least_direct_gap_eV": 5.62, "density_g_per_cm3": 1.06, "volume_Å3_per_atom": 7.61, "magnetic_order": "none", "covalent_groups_of_non_metals_per_formula_unit": {"C6H14O": 1}, "dimensions_of_bonding": 0, "is_polar": false, "nearest_neighbours_Å": {"C–H": 1.09, "C–O": 1.42}, "neighbours": {"C1, C4 and C5": "3 H at 1.09 Å and 1 C at 1.51 to 1.53 Å", "C2": "2 H at 1.10 Å (107° apart), 1 O at 1.42 Å and 1 C at 1.51 Å (O–C–C 108°)", "C3": "1 O at 1.44 Å and 3 C (1 at 1.52 and 2 at 1.53 Å)", "H1, H2, H3, H4, H5, H6, H7 and H8": "1 C at 1.09 to 1.10 Å", "O": "2 C at 1.42 and 1.44 Å (117° apart)"}, "lowest_mixture_of_other_formulas": [{"formula": "CH4", "space_group": "I-43m", "share_of_atoms": 0.714, "formation_energy_eV_per_atom": -0.258, "structure_is_from": "the Materials Project"}, {"formula": "H2O", "space_group": "R-3", "share_of_atoms": 0.143, "formation_energy_eV_per_atom": -1.067, "structure_is_from": "the Materials Project"}, {"formula": "C", "share_of_atoms": 0.143}], "energy_above_that_mixture_meV_per_atom": 78}, "measured": ["Measured at 123 K: a = 14.717 Å, b = 7.765 Å, c = 6.228 Å and β = 101.01° (Hammer et al., Acta Crystallographica B, 2011; COD 2104943). The relaxed volume is 8.5% smaller. In the measured cell, the relaxed fractional coordinates put every atom but H within 0.10 Å of its measured place, and every H within 0.15 Å. A measured place of H is often rough, above all where it was found with X-rays, which hardly see H and put it too near the atom that it is bonded to.", "Measured: volume 8.32 Å³/atom (123 K, diffraction)."], "notes_on_the_results": {"notes": ["DFT reaches this structure both by itself and after a learned potential has taken the relaxation's first steps. No distortion of lower symmetry was looked for, except any that an order of spins or orbitals brings, so the crystal may be unstable against one.", "Its volume ends 9% smaller than in the measured structure from which it began. The calculation leaves out thermal and zero-point expansion.", "The strongest bonds, judged by their lengths, form separate C₆H₁₄O groups, and the shortest contact between those is H–H at 2.17 Å. Between atoms other than H it is C–O at 3.61 Å.", "The relaxed crystal is itself among the listed phases, and the Materials Project or the COD lists a sample in its space group.", "No moments survive from a start with parallel spins.", "The band gap is direct, at Γ. The valence bands are as high at the zone-boundary point k = (1, 0, 0), to within 0.01 eV. Here k is in the reciprocal axes of the conventional cell."]}, "run_times": {"relaxation_and_ground_state": ["The learned potential PET-MAD, first guess at the structure, which DFT may not use (42 atoms): 21 s on 4 vCPUs (AMD EPYC).", "r²SCAN+rVV10 single point, 2 runs (42 atoms, 30 k-points, spin-polarised): 8 s each on 16 vCPUs (AMD EPYC).", "r²SCAN+rVV10 relaxation, 4 runs (42 atoms): from 9 s (24 k-points, 6 steps) to 14 s (30 k-points, 11 steps) on 16 vCPUs (AMD EPYC), summing to 46 s.", "r²SCAN+rVV10 single point with band energies, 2 runs (42 atoms, 32 k-points): 5 s (bands at 10 k-points) and 11 s (bands at 78 k-points) on 16 vCPUs (AMD EPYC).", "Together these used 22 vCPU-minutes."]}}